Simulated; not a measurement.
{"formula": "RbTl4Br2Cl3", "space_group": "Immm", "property": "spin–orbit splittings at the band edges", "method": {"name": "r²SCAN with spin–orbit coupling", "program": "dft", "known_error": "In our tests on 11 semiconductors with no atom heavier than tellurium, r²SCAN's split-off energies were typically 5% under the measured ones (in Carrier and Wei, arXiv:cond-mat/0403409), while its gaps are usually too narrow, and its spin splittings have had only one test against measurement (Sakano et al., arXiv:1205.3005)."}, "notes": ["The bands, and so the gap, were made self-consistent with spin–orbit coupling, with no atom moved.", "The crystal has an inversion, which with time reversal keeps every level twofold, so no band's spins are split.", "Coordinates of k are in the reciprocal axes of the conventional cell.", "The remaining notes are on the crystal's structure and ground state.", "Without spin–orbit coupling, the gap in r²SCAN+rVV10 of a halide of Tl or Pb is typically about 10% too narrow.", "With spin–orbit coupling a gap in r²SCAN+rVV10 is usually too narrow, so it needn't be nearer the real one than the gap without."], "structure": {"cell": {"a": 4.583, "b": 6.498, "c": 22.998}, "sites": [["Rb", "2a", 0, 0, 0], ["Tl", "4i", 0, 0, 0.1957], ["Tl", "4i", 0, 0, 0.4029], ["Br", "4j", 0.5, 0, 0.3003], ["Cl", "2d", 0.5, 0, 0.5], ["Cl", "4j", 0.5, 0, 0.0994]], "relaxed_in": "r²SCAN+rVV10", "starting_structure": "a calculated one, made by putting other elements into a structure from the Materials Project or the Crystallography Open Database and relaxing it with the learned potential PET-OMat"}, "values": {"r²SCAN_gap_without_the_coupling_eV": 2.91, "r²SCAN_gap_with_the_coupling_eV": 2.64, "valence_top_at": "near k = (0, 0.5, 0)", "conduction_bottom_at": "near k = (0, 0.5, 0)", "valence_spin_splitting_meV": 0, "valence_spin_splitting_coefficient_α_eV_Å": 0, "conduction_spin_splitting_meV": 0, "conduction_spin_splitting_coefficient_α_eV_Å": 0}, "ground_state": {"method": "r²SCAN+rVV10", "program": "dft", "energy_above_hull_meV_per_atom": 32, "magnetic_order": "none"}, "notes_on_the_results": {"notes": ["Without the coupling, neither edge is a threefold level that lies clear of the other bands, so no split-off energy is given."]}, "run_times": {"this_property": ["r²SCAN single point, 2 runs (10 atoms): 7 s (25 k-points) and 11 s (120 k-points) on 4 vCPUs.", "r²SCAN single point with band energies, 3 runs (10 atoms, 25 k-points): from 13 s (bands at 29 k-points) to 29 s (bands at 49 k-points) on 4 vCPUs, summing to 56 s.", "r²SCAN+SOC single point with band energies (10 atoms, 25 k-points, with a search for the band edges over many further k-points): 10 s on 16 vCPUs (AMD EPYC).", "Together these used 7.6 vCPU-minutes."]}}